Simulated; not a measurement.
{"step": "Cu(Me-amd)* → Cu(CH3NC(CH3)NCH2)* + H*", "covered_by": "Al*, 23 in the cell, or 15.7 a nm²", "abbreviations": {"Me-amd": "N,N'-dimethylacetamidinate, C4H9N2"}, "face": "θ-CuAl₂(001)", "about": "Part of a network of reactions for the thermal atomic layer deposition of CuAl2 on itself. The slab was cut from the crystal at rev-vdW-DF2's lattice (a = 6.044, c = 4.870 Å), and is 7.1 Å thick, with its lowest 55% of atoms held and Al outermost. In rev-vdW-DF2 it had the lowest surface energy of 29 endings of 9 low-index faces that aren't polar, each in its smallest cell, at chemical potentials midway between those of the film's equilibria with its two neighbouring solids. In rev-vdW-DF2's tests of this slab with Cl, CO and an adatom, a finer k-mesh than the energies' moved an energy of adsorption by up to 0.07 eV (5.8%), a wider cell (where the site was the same) by 0.02 eV (1.8%), and more held layers by 0.10 eV (8.0%), where the percentages are of those energies' mean size. The film is taken to be this form of the crystal, though it may grow in another, or be amorphous.", "method": "Plane-wave PAW DFT in our DFT code. rev-vdW-DF2 made the structures and vibrations, from starts that learned potentials proposed, and r²SCAN+rVV10, optB88-vdW and RPBE are single points on those structures. optB88-vdW is close kin to rev-vdW-DF2, so their agreement shows little. RPBE has no dispersion, so it binds large fragments too weakly, to the slab and to each other. A star marks what is adsorbed. Energies are electronic, with no zero-point energy unless they say so. PET-MAD ran with D3 dispersion. The slab is Al64Cu24, with its lowest 48 atoms held, in a cell of 1.46 nm² by 27.5 Å, with a dipole correction. Its k-mesh is 3×3 for structures and 3×3 for energies, which are extrapolated from a Gaussian smearing of 0.2 eV. Each energy had a search for lower electronic states. rev-vdW-DF2's also tested for a magnet, and the other methods have spin only where it found one. In a bond or a structure the slab's atoms are marked (s) and the layer's (l), and z is from the slab's highest atom under the layer alone. Atoms count as bonded within 1.22 times the sum of their covalent radii plus 0.1 Å, and hollows of different stacking aren't told apart. Wavenumbers are with the slab held still, so by the reduced mass the stretch of a bond to one of its atoms is too low, by up to about half where that atom is much the lighter. The layer is held still too, so the stretch of a heavy atom's bond to one of its light atoms can be several times too low. The layer serves as the surface. Its atoms stay near their places in the lowest arrangement found in which all touch the slab, and none of the slab's moves by over about 1.8 Å. Each energy is taken against that layer alone. Whatever the equation names is added to the whole layer. Whether such a layer would form, or last at a process's temperature, isn't tested here. Each reactant and product is at its lowest found, in a cell of its own with the whole layer. But Cu(Me-amd)* was sought by landing the free molecule, so a lower form may lie behind a barrier. A path may pass through such a form, and the values still count from the given one.", "the_layer_alone_in_rev-vdW-DF2": {"copies_by_their_bonds": {"Al to 4 Al and 1 Cu": 7, "Al to 1 Al": 6, "Al to 2 Al": 5, "Al to 3 Al": 3, "no bond to the slab": 2}, "contacts_of_bonding_length_between_copies": {"Al–Al": 59}}, "search": "The learned potential PET-MAD began 18 scans and 40 guesses with the bonds half made, and refined the lowest. DFT tried 2 of its lowest paths, and a lower one may exist. Moves between sites are taken to be faster than the step.", "known_errors": ["Against 15 barriers of small molecules on Ru, Rh, Ir and NiAl, derived from measurements (three are those of functionals that match molecular beams, one of them RPBE), the mean absolute error was 0.41 eV (46% of the mean size) in rev-vdW-DF2, 0.50 (55%) in r²SCAN+rVV10, 0.35 (39%) in optB88-vdW and 0.16 (18%) in RPBE. On average rev-vdW-DF2 put the 7 from the gas 0.56 eV (77%) too low, the 5 splittings on the surface 0.29 eV (31%) too low and the 3 recombinations 0.28 eV (22%) too high. In rev-vdW-DF2, 29 differences between them of over 0.2 eV (0.87 on average) were 58% off, and 86% had the right sign. So rev-vdW-DF2 missed our pass mark (0.2 eV and 25%, with differences under 50% off and 85% right in sign). RPBE met it. Trends between faces are barely tested. No measured case had a halogen, a precursor or a large ligand, or was on Mo or a silicide.", "In all 26 whole reactions that were checked against tabulated enthalpies (of metal halides, carbonyls and RuO₄), all four methods put the way from the gaseous precursor to the film too far uphill, by a mean 1.6 to 1.9 eV a molecule (47% to 57% of the mean size). Their spread doesn't show this error, and how it's shared among the steps is unknown.", "That check is of clean faces. Among spectators only two values were checked, water's binding among O on Ru and CO's barrier to burning among O on Rh (with 0.44 of a layer, against the measured 0.5), and the mean absolute error was 0.18 eV (20% of the mean size) in rev-vdW-DF2, 0.33 (37%) in r²SCAN+rVV10, 0.18 (21%) in optB88-vdW and 0.27 (30%) in RPBE. These are too few for a pass.", "A lower arrangement may exist. A fragment that is no step's reactant has seldom had such a start.", "Of 161 random states and tops on covered faces, a search twice as long from another seed found one lower by over 0.1 eV for 29 (18%), by 1.12 eV at most, and only a higher one for 25. It found one for 1 of the 2 that had none.", "In 14 random cases with no spin in the narrower cells, VASP's r²SCAN+rVV10 gave the saddles' heights over their two ends within 0.008 eV of this program's on average (1.0% of their mean size), and 0.04 eV at worst."], "outcome": "In DFT a rough band between a minimum of the reactants and one of the products showed no saddle above both, so the top is the highest minimum on it.", "top_above_the_reactants_eV": {"covered": {"rev-vdW-DF2": 1.51, "r²SCAN+rVV10": 1.52, "optB88-vdW": 1.47, "RPBE": 1.58, "range": "0.11 eV, 7% of their mean size (0.05 eV without RPBE)"}}, "top_above_the_free_molecule_eV": {"covered": {"rev-vdW-DF2": -3.28, "r²SCAN+rVV10": -3.9, "optB88-vdW": -3.34, "RPBE": -2.03, "range": "1.87 eV, 60% of their mean size (0.62 eV without RPBE)", "signs": "agree"}, "clean": {"rev-vdW-DF2": -3.74, "r²SCAN+rVV10": -4.27, "optB88-vdW": -3.85, "RPBE": -2.11}}, "rise_of_the_top_from_the_clean_face_eV": {"rev-vdW-DF2": 0.46, "r²SCAN+rVV10": 0.37, "optB88-vdW": 0.51, "RPBE": 0.08, "range": "0.43 eV, 121% of their mean size (0.14 eV without RPBE)", "signs": "agree"}, "rates": {"about": "By transition-state theory, at kT/h over the highest in free energy of the top and the two sides, with no tunnelling, diffusion or count of equivalent paths. Where two fragments meet, a constant is per site, and is to be multiplied by both coverages. The adsorbate's atoms vibrate harmonically on a rigid slab, with imaginary modes and those under 50 cm⁻¹ raised to that, which understates the entropy of what is loosely bound. They leave out the layer's own vibrations and the entropy of its arrangements. The products apart have no energy here, so no rise to them is counted.", "°C": [200, 300, 400], "forward": {"rev-vdW-DF2_zero_point_change_to_the_top_eV": -0.19, "rev-vdW-DF2_prefactor_over_the_top_at_300_°C_per_s": "8.9e+12", "log10_rate_constant_per_s": {"rev-vdW-DF2": [-1.3, 1.3, 3.1], "r²SCAN+rVV10": [-1.4, 1.2, 3.1], "optB88-vdW": [-0.9, 1.6, 3.4], "RPBE": [-2.0, 0.7, 2.7], "range": [1.1, 0.9, 0.7], "range_without_RPBE": [0.5, 0.4, 0.3]}}, "from_the_gas": {"about": "Of an ideal gas that is trapped at every collision, and then either leaves or takes this step, on 15 sites a nm².", "collisions_per_site_and_s_at_10_Pa": [6600.0, 6000.0, 5600.0], "log10_chance_per_collision": {"rev-vdW-DF2": [0.0, 0.0, 0.0], "r²SCAN+rVV10": [0.0, 0.0, 0.0], "optB88-vdW": [0.0, 0.0, 0.0], "RPBE": [0.0, 0.0, 0.0], "range": [0.0, 0.0, 0.0], "range_without_RPBE": [0.0, 0.0, 0.0]}}}, "in_rev-vdW-DF2": {"apart": {"Cu(Me-amd)*": "Cu to 6 Al; N to 1 Al", "H*": "H to 1 Al"}, "along_the_path": {"before": {"eV_against_the_top_on_the_structures_mesh": -1.5, "parting_C2–H3_Å": 1.1, "bonded": "Cu to 6 Al; N to 1 Al"}, "top": {"eV_against_the_top_on_the_structures_mesh": 0.0, "parting_C2–H3_Å": 2.83, "bonded": "Cu to 6 Al; H to 1 Al; N to 1 Al"}, "after": {"eV_against_the_top_on_the_structures_mesh": 0.0, "parting_C2–H3_Å": 2.83, "bonded": "Cu to 6 Al; H to 1 Al; N to 1 Al"}}, "at_the_top": {"bonds_to_the_slab_Å": {"Cu1–Al(l)": [2.44, 2.45, 2.5, 2.54, 2.55], "Cu1–Al(s)": [2.69], "H3–Al(l)": [1.62], "N12–Al(l)": [1.93]}, "own_bonds_Å": {"Cu1–N6": 2.05, "C2–N6": 1.32, "N6–C7": 1.37, "C7–C8": 1.5, "C7–N12": 1.34, "N12–C13": 1.47}, "bader_charge_e": -2.48, "bader_charges_e": {"Cu1": -1.22, "C2": 0.49, "N6": -1.19, "C7": 0.94, "C8": 0.02, "N12": -1.35, "C13": 0.32}, "work_function_eV": {"the_layer_alone": 4.32, "with_it": 3.57}, "moment_of_the_cell_μB": 0.64, "wavenumbers_cm-1": "31 62 77 83 128 155 170 183 205 233 239 258 288 338 358 400 413 422 530 594 607 773 806 967 997 1067 1078 1114 1152 1289 1338 1359 1371 1415 1418 1440 1449 1472 1493 1675 2911 2923 2973 2977 2987 3028 3087 3133", "structure_Å": "Cu1 0.00 0.00 2.56; C2 0.60 -1.23 5.10; H3 3.23 -0.39 4.46; H4 0.95 -1.34 6.12; H5 0.63 -2.10 4.44; N6 0.18 -0.08 4.60; C7 0.02 1.02 5.41; C8 0.16 0.84 6.89; H9 -0.09 1.74 7.45; H10 1.20 0.57 7.15; H11 -0.48 0.01 7.24; N12 -0.25 2.20 4.85; C13 -0.57 3.34 5.72; H14 -0.87 4.19 5.09; H15 -1.40 3.10 6.40; H16 0.30 3.65 6.32; Al(s) 0.41 0.25 -0.09; Al(l) -1.97 0.93 1.43; Al(l) -1.51 -1.92 2.02; Al(l) -0.16 2.52 2.95; Al(l) 1.99 1.29 1.96; Al(l) 1.54 -1.69 1.44; Al(l) 3.69 -0.78 2.96"}}, "notes": ["The top's structure and vibrations were found without spin. Its single point has spin, which lowers it by 0.02 eV in rev-vdW-DF2."], "doubts": ["Some of these results are doubtful; see the notes after them."], "notes_on_the_results": {"doubts": ["Cu(Me-amd)* moves distant atoms of the slab or the layer by up to 1.42 Å, so its energy may include a change of the face itself.", "In rev-vdW-DF2 1 of 5 starts of Cu(Me-amd)* didn't stay as they were. The lowest of those moved an atom of the surface by 1.6 Å, 0.13 eV above the given state.", "The top moves distant atoms of the slab or the layer by up to 1.48 Å, so its energy may include a change of the face itself.", "The clean face's top moves an atom of the slab by 1.03 Å, so it doesn't simply lie on the face as that was cut.", "Another path has a saddle in rev-vdW-DF2, at +0.06 eV from this top."]}, "run_times": ["a search for a fragment's layers with the learned potential PET-MAD (116 atoms): 3,541 s on 16 vCPUs (AMD EPYC).", "anneals by molecular dynamics, and relaxations with a learned potential, and not DFT (111 atoms): 121 s on one shared H100.", "relaxations with a learned potential, and not DFT (111 atoms): 2 s on one shared H100.", "rev-vdW-DF2 relaxation of a slab in our DFT code, 8 runs (111 atoms): 81 to 238 s each on 16 vCPUs (AMD EPYC).", "rev-vdW-DF2 single point on a slab in our DFT code, with a search for lower electronic states, 4 runs (111 to 127 atoms): 62 to 901 s each on 16 vCPUs (AMD EPYC, Intel Xeon).", "a search for a fragment's poses with the learned potential PET-MAD (127 atoms): 1,774 s on 16 vCPUs (Intel Xeon).", "a search for a step's saddles with the learned potential PET-MAD (127 atoms): 1,749 s on 16 vCPUs (Intel Xeon).", "rev-vdW-DF2 search for a saddle and its ends in our DFT code, with the learned potential PET-MAD choosing the steps (127 atoms): 2,780 s on 32 vCPUs (AMD EPYC).", "r²SCAN+rVV10 single point on a slab in our DFT code, with a search for lower electronic states (111 atoms): 134 s on 16 vCPUs (AMD EPYC).", "optB88-vdW single point on a slab in our DFT code, with a search for lower electronic states (111 atoms): 56 s on 16 vCPUs (AMD EPYC).", "RPBE single point on a slab in our DFT code, with a search for lower electronic states (111 atoms): 63 s on 16 vCPUs (Intel Xeon).", "r²SCAN+rVV10 single point on a slab in our DFT code, with a search for lower electronic states (127 atoms): 194 s on 32 vCPUs (AMD EPYC).", "optB88-vdW single point on a slab in our DFT code, with a search for lower electronic states (127 atoms): 192 s on 32 vCPUs (AMD EPYC).", "RPBE single point on a slab in our DFT code, with a search for lower electronic states (127 atoms): 113 s on 32 vCPUs (AMD EPYC).", "rev-vdW-DF2 force constants of an adsorbate by finite differences in our DFT code, 3 runs (127 atoms): 850 to 1,552 s each on 16 vCPUs (AMD EPYC, Intel Xeon)."]}